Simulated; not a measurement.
{"formula": "C18H10FeN6Pd", "space_group": "Pnnm", "property": "Bader charges", "method": {"name": "r²SCAN+rVV10, with Bader's analysis of an all-electron density by linearised augmented plane waves (LAPW), on the structure that was relaxed by PAW", "program": "dft", "known_error": "We give no figure for the error by LAPW, which is used since the crystal has a C–C bond under 1.3 Å. How the electrons of a short C–C bond, triple or double, are divided between its two carbons is sensitive to the method and the basis, so those carbons' own charges are less sure than an element's mean."}, "notes": ["Sites are numbered by element in the order of the structure's list, and are given only where an element's atoms differ by 0.05 e or more.", "A Bader charge is not an oxidation state: in a salt it's usually smaller, and in an alloy it also counts how the atoms share the space.", "Our own script averages the atoms' charges, and gives any maximum of the density on a bond between two like atoms of a non-metal or metalloid to those atoms.", "The remaining notes are on the crystal's structure and ground state.", "The gap in r²SCAN+rVV10 is typically 20 to 30% too narrow, by our tests."], "caution": "The crystal's structure or ground state is in some doubt; see the notes after the results.", "structure": {"cell": {"a": 7.077, "b": 16.955, "c": 7.066}, "sites": [["Fe", "2a", 0, 0, 0], ["Pd", "2c", 0, 0.5, 0], ["C", "4g", 0.0622, 0.2486, 0], ["C", "4g", 0.0915, 0.167, 0], ["C", "4g", 0.1243, 0.7236, 0], ["C", "4g", 0.2176, 0.3014, 0], ["C", "4g", 0.2289, 0.8577, 0], ["C", "4g", 0.27, 0.7779, 0], ["C", "4g", 0.3451, 0.3487, 0], ["C", "8h", 0.1961, 0.5124, 0.1967], ["N", "4g", 0.0508, 0.8851, 0], ["N", "8h", 0.186, 0.0129, 0.1893], ["H", "4g", 0.1512, 0.6607, 0], ["H", "4g", 0.2329, 0.1428, 0], ["H", "4g", 0.3394, 0.9017, 0], ["H", "4g", 0.4161, 0.759, 0], ["H", "4g", 0.4553, 0.3916, 0]], "relaxed_in": "r²SCAN+rVV10", "starting_structure": "a measured one from the Crystallography Open Database"}, "values": {"mean_charges_e": {"Fe": 1.41, "Pd": 0.67, "C": 0.29, "N": -1.38, "H": 0.1}, "charges_of_unlike_sites_e": {"C1": 0.08, "C2": 0.57, "C3": 0.0, "C4": -0.36, "C5": 0.55, "C6": 0.01, "C7": 0.04, "C8": 0.87, "N1": -1.27, "N2": -1.44, "H1": 0.07, "H2": 0.08, "H3": 0.08, "H4": 0.07, "H5": 0.19}, "mean_basin_volumes_Å3": {"Fe": 7.6, "Pd": 19.2, "C": 12.4, "N": 15.6, "H": 6.7}}, "ground_state": {"method": "r²SCAN+rVV10", "program": "dft", "energy_above_hull_meV_per_atom": 350, "magnetic_order": "none"}, "notes_on_the_results": {"notes": ["The DFT code warned that the density is so flat near the carbons of a short C–C bond that a maximum could easily appear or vanish there, and that even a small error or strain could then change such an atom's charge by over 1 e.", "The basins leave out 3% of the cell, where the density is under 0.001 electrons per bohr³.", "The remaining notes are on the crystal's structure and ground state.", "Its volume ends 12% smaller than in the measured structure from which it began. The calculation leaves out thermal and zero-point expansion.", "An atom of Fe has a shortest bond of 1.89 Å, against 2.04 in the starting structure. So it may have ended in a lower spin state than the real crystal's, and then the structure, moments and gap aren't the real one's.", "The crystal's relaxation began in space group P2_12_12 with 72 atoms in the primitive cell, and ended within 0.03 Å of the higher symmetry of space group Pnnm."]}, "run_times": {"this_property": ["r²SCAN+rVV10 all-electron LAPW single point with Bader charges (72 atoms, 60 k-points): 16 min on 16 vCPUs (Intel Xeon)."]}}